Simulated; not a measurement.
{"formula": "ZrGe2F8", "space_group": "C2/m", "property": "phonon spectrum", "method": {"name": "harmonic phonons by finite displacements in r²SCAN+rVV10", "program": "Our DFT code for the forces and phonopy 4.13 for the interpolation, with our own scripts for the force constants and sums", "known_error": "In our tests of r²SCAN, 11 of 136 crystals with a measured structure had an imaginary mode, and in 7 crystals whose lowest mode was at 20i to 73i cm⁻¹, VASP's lay within 9 cm⁻¹ of it."}, "notes": ["The force constants are from frozen waves at 6 distinct wavevectors, on a superlattice that is at least 10 Å across.", "The LO–TO splitting is from Born charges and ε∞ found by perturbation theory in our DFT code with r²SCAN.", "The optical frequencies at Γ are without the shift of the longitudinal modes.", "The zone's boundary is listed only where a wave doubles the cell.", "The dispersion's lines are in the reciprocal axes of the conventional cell, and run from Γ up to the wave that doubles the primitive cell. A point with * is interpolated, which is least sure for the lowest branches, and can make a real mode imaginary. At ζ = 0 the longitudinal modes have their shift for that direction.", "A negative frequency is an imaginary one.", "Wavevectors q are in the reciprocal axes of the conventional cell.", "The remaining notes are on the crystal's structure and ground state.", "The gap of a halide in r²SCAN+rVV10 is typically 25 to 35% too narrow, by our tests."], "caution": "Some of these results are doubtful; see the notes after them.", "values": {"has_imaginary_modes": true, "most_imaginary_frequency_cm-1": -68, "most_imaginary_at": "q = (1, 0, 1/2)", "highest_frequency_cm-1": 631, "optical_frequencies_at_gamma_cm-1": [22, 54, 56, 88, 100, 100, 106, 109, 115, 136, 154, 177, 183, 184, 197, 225, 234, 244, 255, 275, 289, 317, 409, 413, 417, 431, 453, 492, 525, 587], "highest_longitudinal_frequency_at_gamma_cm-1": 631, "frequencies_at_zone_boundary_cm-1": {"q = (1, 0, 1/2)": [-68, -51, 6, 42, 55, 70, 78, 79, 101, 118, 120, 130, 141, 142, 168, 181, 188, 223, 228, 231, 260, 264, 265, 302, 311, 408, 425, 437, 461, 468, 520, 565, 578], "q = (1, 0, 0)": [-58, -55, 48, 50, 50, 66, 68, 92, 100, 111, 113, 124, 129, 144, 178, 180, 185, 214, 224, 236, 263, 265, 282, 290, 321, 409, 411, 442, 470, 474, 495, 561, 584], "q = (0, 0, 1/2)": [-20, 26, 40, 54, 60, 74, 86, 90, 94, 99, 106, 121, 146, 167, 170, 175, 184, 212, 216, 233, 251, 258, 263, 303, 312, 411, 418, 418, 432, 457, 508, 586, 626], "q = (1/2, 1/2, 0)": [-12, 38, 62, 69, 70, 86, 92, 97, 102, 113, 125, 138, 162, 174, 177, 182, 195, 199, 210, 235, 258, 265, 274, 306, 312, 404, 417, 431, 454, 493, 529, 567, 580], "q = (1/2, 1/2, 1/2)": [29, 45, 48, 70, 72, 84, 95, 98, 108, 109, 131, 134, 157, 164, 167, 173, 195, 200, 216, 231, 238, 268, 285, 292, 313, 406, 418, 435, 452, 498, 528, 549, 597]}, "dispersion_cm-1": {"(ζ, 0, 0)": {"ζ = 0": [0, 0, 0, 22, 54, 88, 100, 100, 106, 109, 115, 135, 136, 177, 183, 184, 187, 225, 234, 244, 255, 266, 275, 289, 317, 409, 417, 431, 439, 492, 520, 569, 587], "ζ = 1/2*": [-20, 24, 40, 53, 62, 76, 88, 92, 102, 105, 119, 135, 136, 151, 180, 189, 190, 216, 230, 232, 259, 262, 280, 306, 308, 396, 411, 443, 445, 492, 506, 561, 592], "ζ = 1": [-58, -55, 48, 50, 50, 66, 68, 92, 100, 111, 113, 124, 129, 144, 178, 180, 185, 214, 224, 236, 263, 265, 282, 290, 321, 409, 411, 442, 470, 474, 495, 561, 584]}, "(0, ζ, 0)": {"ζ = 0": [0, 0, 0, 54, 56, 88, 100, 100, 107, 109, 114, 136, 154, 177, 180, 184, 197, 225, 234, 244, 252, 268, 275, 289, 317, 409, 413, 417, 453, 492, 525, 587, 594], "ζ = 1/2*": [-36, 38, 58, 71, 76, 81, 86, 103, 112, 118, 121, 123, 156, 166, 170, 191, 193, 202, 211, 239, 253, 261, 280, 291, 320, 409, 412, 434, 465, 492, 536, 555, 588], "ζ = 1": [-58, -55, 48, 50, 50, 66, 68, 92, 100, 111, 113, 124, 129, 144, 178, 180, 185, 214, 224, 236, 263, 265, 282, 290, 321, 409, 411, 442, 470, 474, 495, 561, 584]}, "(0, 0, ζ)": {"ζ = 0": [0, 0, 0, 22, 54, 71, 88, 100, 100, 107, 109, 115, 136, 158, 177, 183, 184, 210, 228, 234, 244, 255, 275, 295, 317, 409, 415, 417, 431, 455, 492, 587, 631], "ζ = 1/4*": [-12, 24, 28, 42, 54, 65, 85, 94, 97, 104, 110, 118, 142, 162, 176, 177, 180, 216, 219, 236, 248, 257, 269, 299, 315, 410, 416, 417, 432, 456, 501, 586, 629], "ζ = 1/2": [-20, 26, 40, 54, 60, 74, 86, 90, 94, 99, 106, 121, 146, 167, 170, 175, 184, 212, 216, 233, 251, 258, 263, 303, 312, 411, 418, 418, 432, 457, 508, 586, 626]}}, "density_of_states": {"bin_width_cm-1": 40, "percent_of_modes": [4, 12, 14, 9, 11, 9, 8, 7, 0, 0, 9, 4, 4, 2, 4, 1], "percent_imaginary": 2.1}, "mean_frequency_cm-1": null, "zero_point_energy_meV_per_atom": null, "vibrational_entropy_J_per_K_mol_atoms": null, "isochoric_heat_capacity_J_per_K_mol_atoms": null}, "structure": {"cell": {"a": 9.225, "b": 7.263, "c": 5.099, "beta": 104.2}, "sites": [["Zr", "2a", 0, 0, 0], ["Ge", "4i", 0.3564, 0, 0.715], ["F", "4i", 0.1318, 0, 0.7325], ["F", "4i", 0.3838, 0, 0.0834], ["F", "8j", 0.1283, 0.1972, 0.2183]], "relaxed_in": "r²SCAN+rVV10", "starting_structure": "a calculated one from the Alexandria database"}, "ground_state": {"method": "r²SCAN+rVV10", "program": "our DFT code", "energy_above_hull_meV_per_atom": 78, "magnetic_order": "none"}, "notes_on_the_results": {"notes": ["There are imaginary modes at 4 of the 6 wavevectors that were calculated. The lowest calculated mode is 68i cm⁻¹ at q = (1, 0, 1/2). It has 59% of its kinetic energy on F and 40% on Ge, and moves the atoms mostly along b. F moves furthest. So the crystal would distort at 0 K, unless zero-point motion prevents it. Heat can make such a structure stable, which harmonic phonons can't show.", "The sums over the modes don't count as values, since they need every mode to be real. With every imaginary mode, which is 2.1% of all, taken as a real one of the same size, the sums over the zone give a mean frequency of 234 cm⁻¹, a zero-point energy of 43.6 meV per atom, and at 298 K an entropy of 31.2 and a heat capacity of 21.7 J/(K·mol of atoms). The lowest gap in the spectrum runs from 321 to 396 cm⁻¹."]}, "run_times": {"this_property": ["Our DFT code, r²SCAN+rVV10 single point, 23 runs (11 atoms, 64 k-points): 11 to 16 s each on 4 vCPUs (AMD EPYC), summing to 5.4 min.", "Our DFT code, r²SCAN+rVV10 single point, 69 runs (22 atoms, 32 k-points): 6 to 16 s each on 16 vCPUs, summing to 11 min.", "Our DFT code, r²SCAN DFPT permittivity and Born charges with their ground state (11 atoms, 60 k-points, further k-points of its own for the field's response): 12 s on 16 vCPUs (AMD EPYC).", "phonopy, phonon spectrum and thermal properties from given force constants (11 atoms): 7 s on 4 vCPUs (Intel Xeon).", "phonopy, phonon density of states from given force constants (11 atoms): 3 s on 4 vCPUs (Intel Xeon).", "phonopy, phonon dispersion from given force constants (11 atoms): 1 s on 4 vCPUs (Intel Xeon).", "Together these used 3.3 vCPU-hours."]}}